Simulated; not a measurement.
{"formula": "Ta5Sb4", "space_group": "I4/m", "property": "surface energy and work function", "of": {"face": "(1 1 0)", "termination": "Sb, with Ta at 0.24 Å beneath it as cut"}, "method": {"name": "r²SCAN on a slab", "program": "dft", "known_error": "In our r²SCAN tests, work functions were 0.2 eV too low on average and up to 0.7 (37 faces of 16 crystals), and five elements' mean surface energies within 21% of measurement; compounds' are untested."}, "notes": ["The surface stress is rough: in our test on one face of a metal, it went from 0.8 to 1.9 N/m with the mesh and the thickness.", "The cut breaks 7.7 Ta–Sb (2.79 Å) and 7.7 Ta–Ta (3.36 Å) bonds per nm², for the two new faces together.", "The slab is bare and stoichiometric. A learned potential (PET-OMat) chose its cut and starting positions, from which r²SCAN relaxed it. A reconstruction may have been missed, and no other thickness was tried.", "The values leave out spin–orbit coupling."], "caution": "The crystal's structure or ground state is in some doubt; see the notes after the results.", "structure": {"cell": {"a": 10.303, "c": 3.574}, "sites": [["Ta", "2a", 0, 0, 0], ["Ta", "8h", 0.3127, 0.373, 0], ["Sb", "8h", 0.0534, 0.294, 0]], "relaxed_in": "r²SCAN", "starting_structure": "a measured one from the Crystallography Open Database", "slab": {"atoms": 18, "thickness_A": 14.6, "surface_cell": {"a": 3.57, "b": 7.5, "gamma": 76.2}}}, "values": {"surface_energy_J_per_m2": 0.77, "work_function_eV": 4.04, "tensile_surface_stress_averaged_over_directions_N_per_m": 0.0, "outer_atoms_move_out_from_slab_middle_A": {"Sb": 0.05}}, "ground_state": {"method": "r²SCAN", "program": "dft", "energy_above_hull_meV_per_atom": 0, "magnetic_order": "none"}, "notes_on_the_results": {"notes": ["The remaining notes are on the crystal's structure and ground state.", "Learned potentials relaxed some other structures of this formula and put them higher, and DFT didn't calculate them, so one may still be lower."]}, "run_times": {"this_property": ["The learned potential PET-OMat, first guess at the structure, which DFT may not use (9 atoms): 8 s on 4 vCPUs (Intel Xeon).", "The learned potential PET-OMat, screening and relaxations of candidate slabs, 3 runs (at most 112 atoms): from 33 s (1 face) to 3.7 min (14 faces) on 16 vCPUs (AMD EPYC), summing to 5.4 min.", "r²SCAN relaxation in a fixed cell (18 atoms, 55 k-points, cell with vacuum, 6 steps): 52 s on 4 vCPUs (AMD EPYC 9R45).", "r²SCAN relaxation in a fixed cell (36 atoms, 33 k-points, cell with vacuum, 7 steps): 69 s on 16 vCPUs (AMD EPYC).", "r²SCAN single point, 4 runs: from 60 s (9 atoms, 1,152 k-points) to 3.7 min (9 atoms, 1,280 k-points) on 4 vCPUs, summing to 8.2 min.", "r²SCAN relaxation in a fixed cell (27 atoms, 44 k-points, cell with vacuum, 7 steps): 89 s on 16 vCPUs (Intel Xeon).", "r²SCAN single point, 2 runs: 54 s (9 atoms, 1,248 k-points) and 70 s (27 atoms, 96 k-points, cell with vacuum) on 16 vCPUs (Intel Xeon).", "Together these used 3.3 vCPU-hours.", "These runs were for 3 cuts of its faces together."]}}